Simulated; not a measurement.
{"formula": "Mg2Si", "space_group": "Fm-3m", "property": "a first look at the mean thermal expansion and, from orthorhombic up, each axis's", "method": {"name": "quasi-harmonic phonons in a learned potential, starting from the crystal as relaxed in r²SCAN", "program": "the learned potential PET-MAD", "settings": {"potential": "PET-MAD"}, "run_in": "PET-MAD", "by_quantity": ["bulk modulus: PET-MAD, Reuss's bound at 300 K, on a structure that the potential relaxed and DFT didn't", "Grüneisen parameter, linear thermal expansion: PET-MAD, quasi-harmonic to first order, on a structure that the potential relaxed and DFT didn't, at 300 K", "heat capacity: PET-MAD, quasi-harmonic to first order, at constant pressure, on a structure that the potential relaxed and DFT didn't, at 300 K", "mean linear thermal expansion: PET-MAD, quasi-harmonic to first order, on a structure that the potential relaxed and DFT didn't"], "in_general": "The potential, not DFT, relaxes the crystal, whose phonons are calculated with it pulled and pushed. Grüneisen's relation gives the expansion, at the volume of 0 K. A potential's phonons can change erratically with strain. Which axis expands most is often wrong. The potential gives the forces and stresses. Our own scripts relax the crystal and take its compliance and force constants by finite differences, phonopy interpolates those, and the scripts sum over the modes.", "caveats": ["This first-order formula was chosen here over the full quasi-harmonic one because it matched measured expansions better, and this crystal may have been among those compared."]}, "values": {"mean_linear_thermal_expansion_at_300_K_by_a_learned_potential_in_10⁻⁶/K": 15.8, "mean_linear_thermal_expansion_from_300_to_1000_K_by_a_learned_potential_in_10⁻⁶/K": 17.2, "mean_Grüneisen_parameter_at_300_K_by_a_learned_potential": 1.55, "thermal_pressure_coefficient_at_300_K_by_a_learned_potential_in_MPa/K": 2.69, "Reuss_bulk_modulus_at_300_K_by_a_learned_potential_in_GPa": "54.4 (and 59.1 at 0 K without vibrations)", "heat_capacity_at_constant_pressure_at_300_K_by_a_learned_potential_in_J/(K·mol_of_atoms)": 22.8, "thermal_expansion_along_a_at_300_K_by_a_learned_potential_in_10⁻⁶/K": 15.8, "thermal_expansion_along_b_at_300_K_by_a_learned_potential_in_10⁻⁶/K": 15.8, "thermal_expansion_along_c_at_300_K_by_a_learned_potential_in_10⁻⁶/K": 15.8}, "structure": {"cell": {"a": 6.338}, "sites": [["Mg", "8c", 0.25, 0.25, 0.25], ["Si", "4a", 0, 0, 0]], "relaxed_in": "r²SCAN", "starting_structure": "a measured one from the Crystallography Open Database"}, "notes_on_the_results": {"notes": ["Thermal expansion, quasi-harmonic to first order, in the learned potential PET-MAD, which learned r²SCAN. The potential itself relaxed the crystal, to 21.16 Å³ per atom, and every value here is for that structure, which DFT didn't relax. The phonons are on a dense mesh, with the crystal pulled and pushed a little. It leaves out electrons, spins, defects, melting and other changes of phase, and any anharmonicity beyond the modes' shift with strain.", "At 300 K the mean linear coefficient is 15.8 × 10⁻⁶/K. The mean coefficient is 7.4 at 100 K, 13.8 at 200 K, 16.6 at 400 K, 17.0 at 500 K, 17.4 at 700 K and 17.6 at 1000 K, and averages 17.2 from 300 to 1000 K. The modes and the stiffness are kept as at 0 K, so a real crystal's coefficient usually rises further when hot.", "At 300 K the coefficient is the mean Grüneisen parameter, 1.55, times the heat capacity, 1.74 J/(K cm³), over three times the bulk modulus, 56.7 GPa by Reuss's bound, all at the volume that zero-point motion gives at 0 K. The first two multiply to the thermal pressure coefficient, by which the pressure rises at fixed volume: 2.69 MPa/K.", "The lowest third of the modes, at 152 cm⁻¹ on average and with 78% of their kinetic energy on Mg, have a Grüneisen parameter of 1.42, and add 5.2 × 10⁻⁶/K to the mean coefficient. For the middle third (238 cm⁻¹, 78% on Mg) those are 1.44 and 4.9, and for the highest (316 cm⁻¹, 56% on Si) 1.81 and 5.7.", "Zero-point motion changes the static crystal's volume by +0.92%, and warming to 300 K by a further +0.86%. That takes the bulk modulus from the static crystal's 59.1 GPa to 54.4. The heat capacity at 300 K is 22.3 J/(K·mol of atoms) at constant volume, and 22.8 at constant pressure."]}, "run_times": {"this_calculation": ["The learned potential PET-MAD, relaxation (3 atoms): 12 s on 4 vCPUs (AMD EPYC).", "The learned potential PET-MAD, relaxation, and quasi-harmonic phonons in supercells (3-atom unit cell): 35 s on 4 vCPUs (AMD EPYC).", "Together these used 3.1 vCPU-minutes."]}}